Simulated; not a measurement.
{"formula": "La2YPt2", "space_group": "P4/mbm", "property": "plasma frequency and Fermi velocity", "method": {"name": "r²SCAN", "program": "The DFT code and BoltzTraP2 26.3.1", "known_error": "In our tests on 28 metals, its plasma frequencies missed the measured ones by 13% in the median and were mostly too high, most of all in the magnets Fe and FeSn, at 1.7 and 2.6 times the measured."}, "notes": ["BoltzTraP2 interpolated the bands from 9600 irreducible k-points. The sums over the Fermi surface are at 300 K, without spin–orbit coupling. The plasma frequency is Drude's, unscreened. All electrons are taken to have one mean free path λ, which isn't calculated. Correlations that make electrons heavier are left out."], "structure": {"cell": {"a": 7.943, "c": 4.145}, "sites": [["La", "4g", 0.1638, 0.6638, 0], ["Y", "2b", 0, 0, 0.5], ["Pt", "4h", 0.3604, 0.8604, 0.5]], "relaxed_in": "r²SCAN", "starting_structure": "a calculated one from the Open Quantum Materials Database"}, "values": {"plasma_frequency_eV": 2.82, "rms_fermi_velocity_1e5_m_per_s": 2.63, "resistivity_times_mean_free_path_1e-16_ohm_m2": 18.2, "lowest_plasma_frequency_eV": 2.77, "highest_plasma_frequency_eV": 2.92, "resistivity_times_mean_free_path_along_best_axis_1e-16_ohm_m2": 17.8, "resistivity_times_mean_free_path_along_worst_axis_1e-16_ohm_m2": 18.5}, "ground_state": {"method": "r²SCAN", "program": "dft", "energy_above_hull_meV_per_atom": 54, "magnetic_order": "none"}, "notes_on_the_results": {"notes": ["The plasma frequency is 2.77 eV in the ab plane and 2.92 along c, with a root mean square of 2.82. On their own k-mesh, these sums have 1.15 states per eV and atom at the Fermi level.", "The resistivity times λ is 18.5 × 10⁻¹⁶ Ω m² in the ab plane and 17.8 along c, with a harmonic mean of 18.2."]}, "run_times": {"this_property": ["r²SCAN single point with band energies (10 atoms, 180 k-points, bands at 42 k-points): 25 s on 4 vCPUs (AMD EPYC).", "r²SCAN single point with band energies, 23 runs (10 atoms, 180 k-points): from 13 s (bands at 90 k-points) to 52 s (bands at 1,170 k-points) on 16 vCPUs (AMD EPYC), summing to 12 min.", "BoltzTraP2, band interpolation and Boltzmann transport, 5 runs (10 atoms, 8 bands): from 3 s (42 irreducible k-points) to 13 s (1,350 irreducible k-points) on 4 vCPUs (AMD EPYC), summing to 29 s.", "BoltzTraP2, band interpolation and Boltzmann transport, 2 runs (10 atoms, 8 bands): 1.8 min (3,510 irreducible k-points) and 10 min (9,600 irreducible k-points) on 32 vCPUs (AMD EPYC).", "Together these used 9.5 vCPU-hours."]}}